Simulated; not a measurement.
{"formula": "CsTi(C2O4)2·5H2O", "space_group": "P2_1/m", "property": "band gap and magnetic moments under pressure", "method": {"name": "r²SCAN+U+rVV10 (U = 1.4 eV on Ti), from cells of slightly less and more volume with the shape and atoms relaxed, at 0 K", "program": "dft", "known_error": "In our tests of r²SCAN on nine mostly stiff crystals without moments, the gap's dE/d ln V was on average 1.0 eV from the measured one and its dE/dP 7 meV per GPa, though a soft crystal's error per GPa can be many times that, and those tests say nothing of a magnet's slopes."}, "notes": ["Its molecules, chains or layers are only weakly bound to one another, so the modulus, and any slope per GPa, is rough.", "The remaining notes are on the crystal's structure and ground state.", "r²SCAN+U+rVV10 can choose the wrong magnetic order, or give one to a crystal that really has none.", "A U can give moments to a compound with one d electron that really has none, as it does the metal SrVO₃, and VO₂, whose ions really pair."], "caution": "The crystal's structure or ground state is in some doubt; see the notes after the results.", "structure": {"cell": {"a": 6.222, "b": 11.469, "c": 7.958, "beta": 97.79}, "sites": [["Cs", "2e", 0.0597, 0.25, 0.2168], ["Ti", "2e", 0.3398, 0.25, 0.724], ["H", "4f", 0.0639, 0.678, 0.3724], ["H", "4f", 0.1898, 0.5308, 0.2332], ["H", "4f", 0.2416, 0.5049, 0.428], ["H", "4f", 0.3194, 0.679, 0.0602], ["H", "4f", 0.4649, 0.6817, 0.5553], ["C", "4f", 0.2708, 0.0316, 0.9077], ["C", "4f", 0.3405, 0.5102, 0.7405], ["O", "2e", 0.0191, 0.25, 0.61], ["O", "2e", 0.48, 0.25, 0.5021], ["O", "2e", 0.6447, 0.25, 0.8716], ["O", "4f", 0.1309, 0.5352, 0.341], ["O", "4f", 0.243, 0.5399, 0.0208], ["O", "4f", 0.248, 0.1407, 0.9168], ["O", "4f", 0.3622, 0.6155, 0.7142], ["O", "4f", 0.3708, 0.0729, 0.6404]], "relaxed_in": "r²SCAN+U+rVV10 (U = 1.4 eV on Ti)", "starting_structure": "a measured one from the Crystallography Open Database"}, "values": {"gap_slope_with_pressure_meV_per_GPa": -57.0, "gap_slope_with_log_volume_eV": 1.46, "least_direct_gap_slope_with_log_volume_eV": 1.56, "log_moment_slope_with_log_volume": null, "hydrostatic_bulk_modulus_GPa": 25.7}, "ground_state": {"method": "r²SCAN+U+rVV10", "program": "dft", "energy_above_hull_meV_per_atom": 39, "band_gap_eV": 2.02, "magnetic_order": "ferromagnetic", "kind_of_order_is_decided_in_this_method": false}, "notes_on_the_results": {"notes": ["With 2% less and more volume (steps of 0.02 in ln V), and the shape and atoms relaxed, in the same magnetic order, the pressure changes by +0.56 and −0.47 GPa, which is a bulk modulus of 25.7 GPa. Each 1% of volume changes a by 0.78%, b by 0.10% and c by 0.09%, and the angles too.", "The r²SCAN+U+rVV10 gap changes by −31 meV when squeezed and by +28 meV when stretched, so dE/d ln V is 1.46 eV and dE/dP is −57.0 meV per GPa.", "The least direct gap changes by −33 meV when squeezed and by +30 meV when stretched, so its dE/d ln V is 1.56 eV and its dE/dP is −60.9 meV per GPa.", "The moments are too weak for a slope, at 0.040 μB per atom. From the squeezed cell to the stretched one, the integral of the spin density's size is 0.040, 0.040 and 0.040 μB per atom.", "The remaining notes are on the crystal's structure and ground state.", "Its volume ends 6% smaller than in the measured structure from which it began. The calculation leaves out thermal and zero-point expansion.", "The magnetic order is undecided, since the lowest states are too close to rank with confidence.", "The gap depends on the order: in r²SCAN+U+rVV10 and on the same k-points, another state, with opposed spins and no net moment, has a gap that is 0.08 eV wider."]}, "run_times": {"this_property": ["r²SCAN+U+rVV10 relaxation in a fixed cell, 9 runs (58 atoms, 72 k-points, spin-polarised): from 65 s (4 steps) to 5.5 min (6 steps) on 16 vCPUs, summing to 25 min.", "r²SCAN+U+rVV10 single point with band energies, 3 runs (58 atoms, 72 k-points, bands at 42 k-points, spin-polarised): 84 s to 2.1 min each on 16 vCPUs (Intel Xeon), summing to 5.0 min.", "Together these used 7.9 vCPU-hours."]}}